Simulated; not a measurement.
{"formula": "C16H24AgKN4O12", "space_group": "I4/m", "property": "Seebeck coefficient against doping and temperature", "of": {"carriers": "holes"}, "method": {"name": "Boltzmann equation at a constant relaxation time, on HSE06's bands with spin–orbit coupling", "program": "The DFT code and BoltzTraP2 26.3.1", "known_error": "In our only tests with gaps over 1 eV in r²SCAN, on three oxides and TiCoSb, whose gaps reach 2.2 eV, it fell short of all 14 measured coefficients, typically by a third. Our tests had bands that were fitted to HSE06's levels at fewer k-points."}, "notes": ["Each mass is that of one parabolic band with as many holes and the same conductivity or Seebeck coefficient.", "The values without an axis are for grains of all orientations side by side.", "While one sign of carrier conducts, the coefficient depends on how the relaxation time changes with energy, and not on its length. The second set of values has scattering in proportion to the density of states, which in doped crystals missed measurements by more, nearly always falling short, and sometimes had the wrong sign.", "Doping only moves the Fermi level in the static crystal's bands, which is crude at 10²¹ per cm³. Phonon drag and polarons are left out, and whether the crystal can be so doped or so heated isn't calculated.", "The remaining notes are on the crystal's structure and ground state.", "r²SCAN+rVV10 puts Cu's and Ag's filled d levels too high, so such a compound's gap is typically 0.6 to 1.1 eV too narrow, and can close."], "caution": "Some of these results are doubtful; see the notes after them.", "values": {"net_doping_per_cm3": [1e+18, 1e+19, 1e+20, 1e+21], "seebeck_coefficient_microvolt_per_K": {"300 K": [681, 483, 284, 77], "600 K": [742, 544, 345, 151], "900 K": [800, 602, 404, 213]}, "seebeck_coefficient_with_scattering_by_density_of_states_microvolt_per_K": {"300 K": [647, 449, 251, 52], "600 K": [713, 515, 316, 120], "900 K": [771, 573, 375, 184]}, "seebeck_coefficient_by_axis_microvolt_per_K": {"a": {"300 K": [671, 473, 274, 70], "600 K": [741, 543, 345, 154], "900 K": [804, 606, 408, 219]}, "c": {"300 K": [688, 489, 290, 82], "600 K": [743, 544, 346, 149], "900 K": [798, 599, 401, 210]}}, "conductivity_over_relaxation_time_1e18_per_ohm_m_s": {"300 K": [0.0028, 0.027, 0.27, 1.9], "600 K": [0.0014, 0.014, 0.14, 1.1], "900 K": [0.00095, 0.0095, 0.093, 0.82]}, "conductivity_over_relaxation_time_by_axis_1e18_per_ohm_m_s": {"a": {"300 K": [0.0016, 0.016, 0.16, 1.0], "600 K": [0.00081, 0.0081, 0.079, 0.62], "900 K": [0.00054, 0.0054, 0.053, 0.47]}, "c": {"300 K": [0.005, 0.05, 0.48, 3.6], "600 K": [0.0027, 0.026, 0.26, 2.1], "900 K": [0.0018, 0.018, 0.17, 1.5]}}, "fermi_level_below_the_valence_band_top_eV": {"300 K": [-0.16, -0.1, -0.04, 0.04], "600 K": [-0.37, -0.25, -0.13, 0.0], "900 K": [-0.6, -0.42, -0.24, -0.06]}, "conductivity_mass_in_electron_masses": {"300 K": [10, 10, 11, 15], "600 K": [20, 20, 20, 25], "900 K": [30, 30, 30, 34]}, "seebeck_mass_in_electron_masses": {"300 K": [4.3, 4.3, 4.2, 2.7], "600 K": [3.4, 3.4, 3.4, 3.1], "900 K": [3.6, 3.6, 3.6, 3.6]}, "highest_power_factor_over_relaxation_time_1e10_W_per_m_K2_s": {"300 K": 2.6, "600 K": 2.7, "900 K": 3.7}, "doping_at_that_power_factor_per_cm3": {"300 K": 3e+20, "600 K": 6e+20, "900 K": 1e+21}, "seebeck_coefficient_at_that_power_factor_microvolt_per_K": {"300 K": 200, "600 K": 195, "900 K": 213}, "gap_of_these_bands_eV": 3.41}, "structure": {"cell": {"a": 11.242, "c": 8.331}, "sites": [["K", "2a", 0, 0, 0], ["Ag", "2b", 0, 0, 0.5], ["C", "16i", 0.0877, 0.2288, 0.3638], ["C", "16i", 0.1335, 0.3506, 0.4085], ["O", "8h", 0.1445, 0.3568, 0], ["O", "16i", 0.0735, 0.1898, 0.2275], ["N", "8h", 0.3337, 0.5641, 0], ["H", "16i", 0.0737, 0.4175, 0.3586], ["H", "16i", 0.1211, 0.3064, 0.0898], ["H", "16i", 0.1362, 0.7213, 0.1446]], "relaxed_in": "r²SCAN+rVV10", "starting_structure": "a measured one from the Crystallography Open Database"}, "ground_state": {"method": "r²SCAN+rVV10", "program": "dft", "energy_above_hull_meV_per_atom": 162, "magnetic_order": "none"}, "notes_on_the_results": {"notes": ["The holes are so heavy that they may hop rather than move in bands, which the calculation assumes.", "HSE06's levels were calculated at every k-point. A rough fit to them, from r²SCAN's bands, served only to choose the first of those k-points.", "The bands have a gap of 3.41 eV, against a gap of 2.22 eV in r²SCAN with spin–orbit coupling.", "Within 0.3 eV of their top, the valence bands have maxima at the zone-boundary point k = (1, 0, 0) (one valley), at the zone-boundary point k = (0.5, 0.5, 0) (2 valleys, 0.14 eV lower), at the zone-boundary point k = (1, 0, 0) (one valley, 0.18 eV lower), at the zone-boundary point k = (1, 0, 0) (one valley, 0.20 eV lower) and further off at other points. Here k is in the reciprocal axes of the conventional cell. Valleys with a barrier of under 15 meV between them count as one. Where two bands cross, the interpolation can make the crossing look like a valley.", "The sums count the calculated bands' states within 1.2 eV of the band edges, with BoltzTraP2's limit on the Fermi function's argument (fd._FD_XMAX) set to 60. For the second set, our script finds the mean squared velocity at each energy in bins of 0.005 meV, on up to eight randomly shifted k-meshes.", "BoltzTraP2 interpolated the bands from 18 k-points that symmetry leaves distinct, and misses further points near the edges by about 1 meV. As a check, the sums were repeated with those further points in the interpolation, with other random shifts. That changes the given tables of Seebeck coefficients and conductivities by 2% or less, with a coefficient's size taken as at least 86 μV/K and at most 500.", "The highest power factor is sought among the dopings of 10¹⁷ to 10²¹ per cm³ that give the coefficient the carriers' own sign, and leave the Fermi level within 0.5 eV of the gap. At 900 K it is still rising at one of those limits.", "The remaining notes are on the crystal's structure and ground state.", "Its volume ends 6% smaller than in the measured structure from which it began. The calculation leaves out thermal and zero-point expansion."]}, "run_times": {"this_property": ["r²SCAN single point, 2 runs (58 atoms): 7 s (3×3×3 k-mesh) and 15 s (96 k-points) on 16 vCPUs (AMD EPYC).", "r²SCAN single point with band energies, 2 runs (58 atoms, 3×3×3 k-mesh): 8 s (bands at 3 k-points) and 10 s (bands at 27 k-points) on 16 vCPUs (AMD EPYC).", "r²SCAN+SOC single point with band energies, 4 runs (58 atoms, 3×3×3 k-mesh): from 27 s (bands at 4 k-points) to 42 s (bands at 28 k-points) on 16 vCPUs (Intel Xeon), summing to 2.1 min.", "Gaussian-process model of a hybrid's correction to the bands, 3 runs: 1 to 2 s each on 4 vCPUs (AMD EPYC), summing to 4 s.", "HSE06+SOC single point with band energies, 2 runs (58 atoms, 2×2×2 k-mesh, light settings): 1.9 min (bands at 7 k-points) and 2.9 min (bands at 8 k-points) on 32 vCPUs (Intel Xeon).", "HSE06+SOC single point with band energies (58 atoms, 2×2×2 k-mesh, bands at 46 k-points, light settings): 7.6 min on 32 vCPUs (Intel Xeon).", "BoltzTraP2, band interpolation and Boltzmann transport, 2 runs (58 atoms, 17 bands): 9 s (18 irreducible k-points) and 9 s (46 irreducible k-points) on 4 vCPUs (AMD EPYC).", "BoltzTraP2, band interpolation and search for valleys (58 atoms, 17 bands, 18 irreducible k-points): 2 s on 4 vCPUs (AMD EPYC).", "Together these used 7.4 vCPU-hours."]}}